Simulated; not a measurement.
{"formula": "Cu2SiS3", "space_group": "Cc", "property": "barrier to an ion's migration", "of": {"ion": "Cu", "charge": 1, "mechanism": "vacancy", "path": "the easiest"}, "method": {"name": "r²SCAN in a supercell, on paths from nudged elastic bands in the learned potential PET-MAD", "program": "The DFT code, with UPET 0.3.1 and ASE 3.30 for the paths", "known_error": "For vacancies of singly charged cations in eleven crystals in our tests, plain r²SCAN missed measured barriers by 0.1 eV on average, and at worst by 0.3 eV."}, "notes": ["The barrier is the least energy, above the lowest form of one isolated vacancy, at which the hops that were found join into an endless path. The energy to make the vacancy, its binding to other defects, and zero-point motion are left out.", "The supercell has 60 atoms and repeats every 10.2 Å, with the crystal's lattice held. The vacancy is made by removing Cu⁺, against a uniform background charge, so no polaron goes with it.", "The potential's own figures and the size corrections come from structures that the learned potential PET-MAD relaxed and DFT didn't. The potential was trained on r²SCAN, and has no notion of charge.", "Each energy has its own size correction, for the strain between the defect and its periodic copies, which the potential finds in a cell of 300 atoms.", "An element's sites are numbered in the order in which the structure lists them.", "The search follows a limited number of forms and hops, and can miss a lower path.", "Fixed settings of the search for hops, unless a run says otherwise: BFGS relaxes the defect's forms to 0.015 eV/Å or for 150 steps, whichever comes first. Each hop is first relaxed halfway along, in up to 5 of the roomiest ways past the atoms in between. Only hops that may bear on a barrier, and a few more, get a band, by one of those ways. Another way gets one only if its middle lies below that band's top, so a lower way can be missed. A band starts with 5 to 9 images between its ends, and has springs of 1 eV/Å² and the improved tangent. FIRE moves it to 0.3 eV/Å or for 25 steps, and then, with its top image climbing and looser limits for the others, to 0.04 eV/Å or for 80 steps. A band that passes a resting place is split there. A top image that hasn't settled is then moved on its own, by BFGS. A hop is given up if its ends relax to other places, if over 0.12 eV/Å is left on its top image, or if an atom jumps over 2.2 Å between images. In a larger cell BFGS relaxes each form and saddle to 0.01 eV/Å or for 110 steps, with a saddle kept from moving along its unstable mode, or along its band if none is found. It counts as lost there if its fastest atom's distance to one of its 4 nearest neighbours changes by over 0.3 Å. Any band still running 120 minutes into the search is stopped, and so is any relaxation at 180 minutes.", "Fixed settings of the denser bands in PET-MAD: up to 12 hops that still have no saddle, and may decide the easiest path or the barrier that was asked for, get such bands from two starts, and keep the lower. Those have 7 to 35 images between their ends, whatever number the run has set, and springs of 5 eV/Å². FIRE moves them whole for up to 250 steps, and only then do their top images climb, by BFGS. They are given up 220 minutes into the search, and in this potential the search's other two limits on time are 180 minutes longer than usual.", "Fixed settings of DFT's correction of a hop: it takes up to 10 quasi-Newton steps, which start from the potential's force constants and move no atom over 0.2 Å. They end once the next is predicted to change the energy by under 0.02 eV, or 0.06 after the last that is allowed, and that change is added. A saddle whose first forces reach 0.15 eV/Å (rms) is also tested by a step off it, if any step is left.", "The remaining notes are on the crystal's structure and ground state.", "r²SCAN puts Cu's and Ag's filled d levels too high, so such a compound's gap is typically 0.6 to 1.1 eV too narrow, and can close."], "values": {"barrier_eV": 0.66, "path_crosses_the_crystal": "along [1 0 −1]", "hops_calculated_in_DFT": [{"between": "Cu2 and Cu1", "length_Å": 3.64, "direction": "in the bc plane", "saddle_above_the_lowest_form_eV": 0.6}, {"between": "Cu2 and Cu1", "length_Å": 3.61, "saddle_above_the_lowest_form_eV": 0.66}, {"between": "Cu2 and Cu1", "length_Å": 3.67, "direction": "in the bc plane", "saddle_above_the_lowest_form_eV": 0.69}, {"between": "Cu2 and Cu1", "length_Å": 3.6, "saddle_above_the_lowest_form_eV": 0.74}, {"between": "Cu2 and Cu1", "length_Å": 3.8, "direction": "along b", "saddle_above_the_lowest_form_eV": 0.76}], "energy_above_the_lowest_form_eV": {"Cu2": 0.0, "Cu1": 0.02}, "neighbours_of_the_moving_ion": {"at_the_limiting_saddle": "3 S at 2.25 to 2.55 Å and 1 Si at 2.66 Å", "nearest_other_atom_there": "Cu at 2.63 Å", "nearest_S_there_had_they_not_moved": "2.11 to 2.66 Å", "nearest_S_when_it_is_on_its_lattice_site": "4 at 2.27 to 2.33 Å"}, "size_correction_in_the_barrier_eV": -0.02, "by_the_learned_potential_alone": {"barrier_eV": 0.63, "energies_along_the_limiting_hop_without_size_correction_eV": [0.0, 0.15, 0.39, 0.58, 0.65, 0.55, 0.37, 0.15, 0.01], "limiting_hop_bows_by_Å": 0.7}}, "structure": {"cell": {"a": 6.308, "b": 11.103, "c": 6.288, "beta": 108.32}, "sites": [["Cu", "4a", 0, 0.0875, 0], ["Cu", "4a", 0, 0.2549, 0.4969], ["Si", "4a", 0.0215, 0.4152, 0.0197], ["S", "4a", 0.3716, 0.4158, 0.1168], ["S", "4a", 0.3821, 0.2387, 0.6171], ["S", "4a", 0.387, 0.0758, 0.1442]], "relaxed_in": "r²SCAN", "starting_structure": "a calculated one from the Materials Project"}, "ground_state": {"method": "r²SCAN", "program": "dft", "energy_above_hull_meV_per_atom": 6, "magnetic_order": "none"}, "notes_on_the_results": {"notes": ["As the potential relaxes it, without DFT, the vacancy is lowest at Cu2. It is 0.01 eV higher at Cu1.", "On the potential's vacancy and saddle, r²SCAN found forces of 0.07 eV/Å (rms). Relaxing them in r²SCAN moved atoms by up to 0.04 Å. That took 1 step for the vacancy and 1 step for the saddle.", "Of 11 candidate hops, the potential has a finished band for 9. With no correction for the cell's size, it has the limiting hop's top at 0.65 eV. The lowest hops that this calculation left to the potential are one from Cu1 to Cu1, of 3.70 Å in the bc plane, with its top at 0.78 eV; one from Cu2 to Cu2, of 3.69 Å along ⟨101⟩, at 0.80 eV; one from Cu2 to Cu2, of 5.11 Å along [1 0 −1], at 1.07 eV. Those with no finished band include one from Cu2 to Cu1, of 5.23 Å, whose roughly relaxed middle lies at 1.09 eV.", "By the potential alone, on structures that it relaxed and with its size corrections, joining hops into one network in the ac plane takes 0.05 eV more than its own easiest path.", "Joining hops into one network in all three directions takes 0.76 eV, by a calculation that rests partly on structures which only the potential relaxed.", "In the supercell the potential has 0.65 eV for the saddle that limits its own easiest path, and on the same structures, with no atom moved, a second potential, PET-OMat, has 0.63 eV."]}, "run_times": {"this_property": ["The learned potential PET-MAD, relaxations and nudged elastic bands for a vacancy's hops, then single points of the smaller cell in PET-OMat (59 atoms, at least 9 paths, minima and saddles relaxed again with 299 atoms): 4.7 min on 16 vCPUs (Intel Xeon).", "The learned potential PET-MAD, finite-difference Hessian to precondition DFT's steps, 7 runs (59 atoms): 46 to 54 s each on 4 vCPUs (AMD EPYC), summing to 5.6 min.", "r²SCAN single point, 13 runs (59 atoms, 1 k-point, charged cell): 19 to 29 s each on 4 vCPUs (AMD EPYC), summing to 5.1 min.", "r²SCAN single point (59 atoms, 1 k-point, charged cell): 20 s on 4 vCPUs (AMD EPYC).", "Together these used 2.0 vCPU-hours."]}}